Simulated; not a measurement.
{"formula": "LaCo2PN", "space_group": "Cmcm", "property": "relaxed structure and formation energy", "method": {"name": "r²SCAN", "program": "dft", "known_error": "On magnetic metals in our tests, it missed measured formation enthalpies by 0.08 eV per atom and volumes by 2% on average. Its competing phases and elements may have used any of our builds. Put on one zero, their energies agreed within 0.13 meV per atom in nine of ten, but about one magnetic run in fifty ended in another state."}, "notes": ["A learned potential took the relaxation's first steps, and DFT finished it. No distortion of lower symmetry was looked for, except any that an order of spins or orbitals brings, so the crystal may be unstable against one.", "The hull is built from a list of measured and predicted phases of these elements, in the same method. Most of those were relaxed by a learned potential and then loosely by DFT, which in a few left the potential's cell as it was.", "In our tests the cohesive energies of 22 transition metals missed by 0.4 eV per atom on average, and a compound carries its elements' errors in proportion.", "The states at the Fermi level are averaged over about 0.1 eV.", "Our list of phases has no other structure of this formula, so none was compared.", "r²SCAN can give a metal moments that are too large, or that the real one lacks, and can choose the wrong order.", "r²SCAN puts the magnetic metals Cr, Fe and Co too low in energy beside many of their compounds, so this crystal's energy above the hull may be too high."], "caution": "Some of these results are doubtful; see the notes after them.", "structure": {"cell": {"a": 3.672, "b": 10.954, "c": 6.835}, "sites": [["La", "4c", 0, 0.4585, 0.25], ["Co", "8f", 0, 0.1739, 0.0526], ["P", "4c", 0, 0.7305, 0.25], ["N", "4a", 0, 0, 0]], "relaxed_in": "r²SCAN", "before_relaxation": {"source": "a calculated one from the Alexandria database", "space_group": "Cmcm", "cell": {"a": 3.694, "b": 10.866, "c": 6.785}, "sites": [["La", "4c", 0, 0.4555, 0.25], ["Co", "8f", 0, 0.1708, 0.0551], ["P", "4c", 0, 0.7285, 0.25], ["N", "4a", 0, 0, 0]]}}, "values": {"formation_energy_eV_per_atom": -0.859, "energy_above_hull_meV_per_atom": 157, "cohesive_energy_eV_per_atom": 5.17, "band_gap_eV": 0.0, "states_at_fermi_level_per_eV_per_atom": 0.59, "unenhanced_sommerfeld_coefficient_mJ_per_K2_per_mol_of_atoms": 1.39, "density_g_per_cm3": 7.29, "volume_Å3_per_atom": 13.75, "magnetic_order": "antiferromagnetic", "kind_of_order_is_decided_in_this_method": true, "net_moment_μB_per_formula_unit": 0.0, "dimensions_of_bonding": 3, "is_polar": false, "nearest_neighbours_Å": {"Co–N": 1.94, "Co–P": 2.32, "La–N": 2.55}, "neighbours": {"La": "4 N at 2.55 Å, 3 P (1 at 2.98 and 2 at 3.10 Å), 10 Co (4 at 3.12, 4 at 3.28 and 2 at 3.40 Å) and 4 La (2 at 3.54 and 2 at 3.67 Å) [2 more P at 4.00 Å]", "Co": "1 N at 1.94 Å, 3 P (1 at 2.32 and 2 at 2.36 Å), 3 Co (2 at 2.58 and 1 at 2.70 Å) and 5 La (2 at 3.12, 2 at 3.28 and 1 at 3.40 Å) [CoNP₃ tetrahedron, angles 102 to 113°]", "P": "6 Co (2 at 2.32 and 4 at 2.36 Å) and 3 La (1 at 2.98 and 2 at 3.10 Å)", "N": "2 Co at 1.94 Å (180° apart) and 4 La at 2.55 Å"}, "lowest_mixture_of_other_formulas": [{"formula": "LaCoPN", "space_group": "P4/nmm", "share_of_atoms": 0.8, "formation_energy_eV_per_atom": -1.27, "structure_is_by_analogy": true}, {"formula": "Co", "share_of_atoms": 0.2}], "energy_above_that_mixture_meV_per_atom": 157}, "notes_on_the_results": {"notes": ["Through its 3 P and 4 N, La shares faces with 2 La, edges with 2 La and 10 Co, and corners with 8 La and 6 Co. Through its 3 P and 1 N, Co shares edges with 5 La and 3 Co, and corners with 3 La and 10 Co (Co–P/N–Co 102 to 180°).", "The formation energy is relative to double hcp La, ferromagnetic fcc Co (lower in r²SCAN than its usual form), black P (measured enthalpies usually start from red P or else from white P, which lies higher) and N₂ molecules.", "Against the structure on which the magnetic orders were first compared, the lowest one's relaxation strains the crystal by up to 1.2% and shifts atoms by up to 0.05 Å."]}, "run_times": {"relaxation_and_ground_state": ["The learned potential PET-OMat, first guess at the structure, which DFT may not use (10 atoms): 9 s on 4 vCPUs (AMD EPYC).", "r²SCAN single point, 5 runs (10 atoms): from 14 s (240 k-points, light settings) to 35 s (240 k-points, spin-polarised, light settings) on 4 vCPUs (Intel Xeon), summing to 2.1 min.", "r²SCAN single point, 14 runs (spin-polarised): from 5 s (10 atoms, 240 k-points, light settings) to 54 s (20 atoms, 400 k-points) on 16 vCPUs, summing to 5.2 min.", "r²SCAN relaxation, 3 runs (spin-polarised, 7 steps): from 15 s (10 atoms, 300 k-points) to 42 s (20 atoms, 150 k-points) on 16 vCPUs, summing to 91 s.", "r²SCAN single point (10 atoms, 240 k-points, spin-polarised, light settings): 1.9 min on 4 vCPUs (Intel Xeon).", "r²SCAN single point with band energies (10 atoms, 800 k-points, bands at 417 k-points, spin-polarised): 38 s on 16 vCPUs (Intel Xeon).", "Together these used 2.2 vCPU-hours."]}}